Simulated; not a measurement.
{"formula": "ZrTa3Si2", "space_group": "Fmm2", "property": "relaxed structure and formation energy", "method": {"name": "r²SCAN", "program": "dft", "known_error": "On alloys and other crystals with few anions or none in our tests, it missed measured formation enthalpies by 0.05 eV per atom and volumes by 1.5% on average. Its competing phases and elements may have used any of our builds. Put on one zero, their energies agreed within 0.13 meV per atom in nine of ten, but about one magnetic run in fifty ended in another state."}, "notes": ["A learned potential took the relaxation's first steps, and DFT finished it. No distortion of lower symmetry was looked for, except any that an order of spins or orbitals brings, so the crystal may be unstable against one.", "The values with spin–orbit coupling rest on a further run, with no atom moved. All the others leave it out.", "The hull is built from a list of measured and predicted phases of these elements, in the same method. Most of those were relaxed by a learned potential and then loosely by DFT, which in a few left the potential's cell as it was.", "In our tests the cohesive energies of 22 transition metals missed by 0.4 eV per atom on average, and a compound carries its elements' errors in proportion.", "The states at the Fermi level are averaged over about 0.1 eV.", "A label such as Ta1 counts that element's sites, in the structure's order.", "The formation energy is relative to ω-Zr (lower in r²SCAN than its usual form), bcc Ta and diamond Si.", "Our list of phases has no other structure of this formula, so none was compared."], "structure": {"cell": {"a": 5.111, "b": 8.932, "c": 8.792}, "sites": [["Zr", "4a", 0, 0, 0], ["Ta", "4a", 0, 0, 0.3251], ["Ta", "8c", 0, 0.1614, 0.6582], ["Si", "8b", 0.25, 0.25, 0.407]], "relaxed_in": "r²SCAN", "before_relaxation": {"source": "a calculated one from the Open Quantum Materials Database", "space_group": "Fmm2", "cell": {"a": 5.143, "b": 8.954, "c": 8.82}, "sites": [["Zr", "4a", 0, 0, 0], ["Ta", "4a", 0, 0, 0.3247], ["Ta", "8c", 0, 0.1612, 0.6581], ["Si", "8b", 0.25, 0.25, 0.407]]}}, "values": {"formation_energy_eV_per_atom": -0.634, "energy_above_hull_meV_per_atom": 62, "cohesive_energy_eV_per_atom": 7.12, "band_gap_eV": 0.0, "states_at_fermi_level_per_eV_per_atom": 0.55, "unenhanced_sommerfeld_coefficient_mJ_per_K2_per_mol_of_atoms": 1.31, "density_g_per_cm3": 11.42, "volume_Å3_per_atom": 16.72, "magnetic_order": "none", "formation_energy_with_spin_orbit_eV_per_atom": -0.643, "band_gap_with_spin_orbit_eV": 0.0, "states_at_fermi_level_with_spin_orbit_per_eV_per_atom": 0.57, "dimensions_of_bonding": 3, "is_polar": true, "nearest_neighbours_Å": {"Si–Si": 2.56, "Ta–Si": 2.65, "Zr–Si": 2.7}, "neighbours": {"Zr": "4 Si at 2.70 Å and 11 Ta at 2.86 to 3.33 Å", "Ta1": "4 Si at 2.67 Å, 3 Zr (1 at 2.86 and 2 at 2.98 Å) and 8 Ta (2 at 3.26, 4 at 3.28 and 2 at 3.36 Å)", "Ta2": "4 Si (2 at 2.65 and 2 at 2.67 Å), 7 Ta at 2.88 to 3.36 Å and 4 Zr (2 at 3.25 and 2 at 3.33 Å)", "Si": "2 Si at 2.56 Å, 6 Ta (2 at 2.65 and 4 at 2.67 Å) and 2 Zr at 2.70 Å"}, "lowest_mixture_of_other_formulas": [{"formula": "Ta2Si", "space_group": "I4/mcm", "share_of_atoms": 0.5, "formation_energy_eV_per_atom": -0.611, "structure_is_from": "the Materials Project"}, {"formula": "ZrTaSi", "space_group": "Pnma", "share_of_atoms": 0.5, "formation_energy_eV_per_atom": -0.781, "structure_is_from": "OQMD"}], "energy_above_that_mixture_meV_per_atom": 62}, "notes_on_the_results": {"notes": ["No lower state came from starting with parallel or opposed spins."]}, "run_times": {"relaxation_and_ground_state": ["The learned potential PET-MAD, first guess at the structure, which DFT may not use (6 atoms): 11 s on 4 vCPUs (AMD EPYC).", "r²SCAN single point, 12 runs: from 9 s (6 atoms, 96 k-points, spin-polarised) to 29 s (12 atoms, 180 k-points, spin-polarised, light settings) on 4 vCPUs, summing to 3.5 min.", "r²SCAN relaxation (6 atoms, 360 k-points, 6 steps): 17 s on 4 vCPUs (Intel Xeon).", "r²SCAN single point with band energies (6 atoms, 8×8×8 k-mesh, bands at 367 k-points): 9 s on 16 vCPUs (AMD EPYC).", "r²SCAN single point with density of states (6 atoms, 6×6×6 k-mesh, 12×12×12 k-mesh for the density of states): 17 s on 4 vCPUs (AMD EPYC).", "r²SCAN+SOC single point with density of states (6 atoms, 6×6×6 k-mesh, 12×12×12 k-mesh for the density of states): 22 s on 16 vCPUs (AMD EPYC).", "Together these used 25 vCPU-minutes."]}}